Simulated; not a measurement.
{"material": "amorphous Hf₇₃Lu₁₆Al₁₁ oxide", "nominal_atomic_percent": {"Al": 3.84, "Hf": 25.48, "Lu": 5.58, "O": 65.1}, "how_its_cells_were_made": "The learned potential PET-MAD-S 1.6 cooled 6 melts of about 102 atoms (starting temperature 4100 to 4500 K) at 90 to 98 K/ps, with its pressure corrected to DFT's, to 45% of their starting temperature, and then to 300 K in a few ps. VASP, in r²SCAN+rVV10 without spin, then relaxed each glass's atoms and volume at 0 K. Springs kept the hot anions from pairing. So fast a quench leaves more disorder than a real glass has, and the composition may really crystallise or unmix.", "cell": "Number 3 of 6. One cell's values scatter about the glass's.", "atoms_in_the_cell": {"Al": 4, "Hf": 26, "Lu": 6, "O": 67}, "structure": {"method": "A learned potential's quench, last relaxed in r²SCAN+rVV10 by our DFT code.", "cubic_cell_side_angstrom": 10.981, "positions_angstrom": {"Al": [[8.7, 1.1, 5.05], [8.22, 4.19, 0.74], [1.48, 6.08, 3.65], [7.3, 4.96, 8.82]], "Hf": [[7.99, 9.72, 2.36], [9.39, 10.9, 10.27], [2.73, 4.22, 10.82], [10.14, 7.09, 1.8], [4.38, 3.75, 7.86], [4.0, 5.39, 5.02], [7.27, 2.41, 2.73], [3.29, 9.98, 2.86], [2.06, 0.29, 10.79], [2.04, 7.97, 0.61], [0.12, 10.5, 3.06], [4.16, 2.12, 1.8], [4.38, 2.02, 5.02], [2.94, 8.58, 5.74], [0.51, 10.96, 7.21], [4.48, 7.2, 7.99], [10.87, 5.33, 10.12], [10.05, 2.8, 7.79], [9.22, 9.02, 5.37], [0.72, 2.81, 4.75], [9.2, 7.76, 8.06], [7.23, 3.4, 6.23], [6.22, 2.07, 9.94], [3.85, 0.16, 7.66], [9.66, 5.16, 5.12], [4.43, 6.12, 1.82]], "Lu": [[1.3, 5.95, 7.23], [7.31, 6.37, 3.17], [0.02, 2.57, 1.19], [6.14, 9.38, 5.7], [4.88, 9.73, 10.73], [7.25, 7.71, 10.74]], "O": [[3.81, 8.26, 1.74], [7.37, 8.55, 3.98], [2.32, 10.35, 6.48], [3.54, 0.94, 3.46], [1.72, 9.57, 4.05], [0.24, 7.3, 0.03], [9.66, 10.29, 1.29], [6.03, 1.88, 1.05], [9.92, 8.88, 3.4], [8.91, 9.05, 9.64], [2.0, 0.4, 8.77], [7.94, 10.54, 5.61], [3.07, 6.27, 0.18], [10.71, 6.5, 8.52], [9.59, 2.86, 4.57], [4.6, 9.21, 7.32], [4.94, 0.45, 9.4], [9.92, 6.96, 5.98], [5.26, 2.79, 3.32], [0.59, 1.57, 3.06], [7.22, 3.95, 10.29], [4.32, 9.24, 4.38], [5.67, 5.44, 8.27], [8.9, 2.64, 1.29], [2.04, 6.76, 5.2], [4.23, 3.2, 9.77], [7.78, 0.94, 10.0], [0.55, 1.85, 6.56], [2.73, 9.33, 10.31], [1.1, 7.27, 2.45], [10.19, 3.51, 9.69], [8.06, 6.48, 9.21], [8.3, 0.6, 3.18], [8.37, 7.85, 1.58], [4.66, 7.17, 5.95], [9.48, 6.08, 3.35], [5.2, 3.85, 5.82], [6.22, 6.48, 1.16], [0.48, 4.7, 4.01], [5.33, 6.03, 3.68], [2.55, 7.68, 7.66], [5.07, 0.39, 5.98], [0.01, 4.25, 6.52], [3.01, 5.48, 3.22], [10.37, 10.93, 5.05], [2.37, 2.24, 0.59], [7.77, 8.25, 6.76], [3.58, 2.09, 7.07], [8.48, 4.33, 7.62], [9.37, 5.51, 0.61], [6.66, 9.67, 0.89], [6.25, 2.85, 8.03], [1.72, 4.83, 9.17], [2.73, 3.28, 4.82], [4.17, 4.14, 1.28], [7.37, 4.34, 2.28], [3.35, 5.26, 7.07], [10.39, 9.25, 7.13], [1.52, 9.96, 1.53], [0.18, 0.83, 10.97], [8.62, 1.92, 6.73], [7.07, 2.06, 4.77], [7.68, 5.01, 5.08], [5.41, 8.0, 9.63], [10.22, 0.76, 8.57], [0.93, 4.48, 0.76], [3.83, 0.14, 1.08]]}}, "density": {"method": "The volume that VASP's r²SCAN+rVV10 gave after the learned potential's quench.", "known_error": "It was 4% from the measured density (root mean square) in 45 oxide glasses and dense films.", "g_per_cm3": 8.62}, "thermal_conductivity": {"method": "Calculated by the harmonic theory of Allen and Feldman, in r²SCAN+rVV10 without spin, by our plane-wave PAW DFT code. That relaxed the cell's atoms again at its volume, to 0.003 eV/Å, and found its force constants by perturbation theory, at 500 eV and Γ. They were interpolated to 4×4×4 wavevectors, with the long-ranged forces of the Born charges. A mode's diffusivity sums its couplings to the others by the heat flux, and we gave that sum's delta function a Gaussian's standard deviation of 1.1 meV, which is four spacings of the lower half of the modes. The modes have Bose–Einstein statistics, and the structure is frozen at every temperature. Anharmonicity, the long free paths of sound waves, any electrons' heat and a film's interfaces are left out.", "known_error": "It usually reads low, and it failed its check on films. For about 55 bulk oxide glasses at room temperature, it gave a median 0.8 of the measured value, and 0.65 to 1.1 for eight in ten. About a quarter of those were measured as diffusivities, which we multiplied by our own heat capacities. For 19 oxide and nitride films the median was 0.8 too, but that range was 0.5 to 1.6, and it predicted the changes between one laboratory's films no better than assuming none. In–Zn and In–Ga–Zn oxides read 0.45 to 0.75, and no oxide of Hf or Zr could be checked. Other temperatures are nearly unchecked, and the cold values can be much lower still, as Si₃N₄'s was at 100 K.", "at_300_k_w_per_m_k": 0.777, "along_x_y_and_z_at_300_k_w_per_m_k": [0.744, 0.81, 0.778], "by_temperature_w_per_m_k": {"100 K": 0.395, "150 K": 0.535, "200 K": 0.642, "250 K": 0.72, "300 K": 0.777, "400 K": 0.848, "500 K": 0.888, "600 K": 0.912}}, "dielectric_response": {"method": "Perturbation theory in r²SCAN+rVV10 by our DFT code, on a shifted 2×2×2 mesh, with the ions' part from the harmonic modes at Γ. One soft mode can dominate that part in a cell.", "known_error": "These weren't themselves checked against measurements. In 356 oxide cells both constants were a median 2% above those of a method in VASP, whose static constant erred by about 25% against measured oxides. That one was 1.6 to 1.8 times too high for five of nine films with much La or Zr, and only 0.4 to 0.6 of the four highest measured constants, those of Nb₂O₅, SrTa₂O₆, LaLuO₃ and a bismuth borate.", "electronic_dielectric_constant": 4.02, "static_dielectric_constant": 16.4, "mean_born_charges_e": {"Al": 2.97, "Hf": 4.84, "Lu": 3.83, "O": -2.4}}, "run_times": ["r²SCAN+rVV10 relaxation, perturbation theory with a field and Allen–Feldman sums in our DFT code (103 atoms): 1,007 s on 16 vCPUs (AMD EPYC)."]}